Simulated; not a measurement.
{"formula": "CrPd3", "space_group": "Pm-3m", "property": "optical response and colour of a metal", "method": {"name": "r²SCAN", "program": "dft", "known_error": "In our tests on 21 metals, its reflectance near 633 nm missed the measured one by 4 percentage points in the median, but by 19 to 28 in copper, TiN and AuAl₂, and in an earlier test by 38 in VN."}, "notes": ["The spectrum is that of independent particles, without local fields or spin–orbit coupling. The free electrons' damping isn't calculated, but taken as 0.1 eV. The transitions between bands are smeared by 0.1 eV, and their lifetimes, which would smooth peaks and dips, are left out.", "A reflectance is a flat surface's at normal incidence, and the colour is that of its mirror reflection in daylight. They and ε are means over polarisations. The film is free-standing and has that mean ε, and the sunlight is AM1.5G. The sphere is far smaller than the wavelength, and a value for a range is a mean over photon energy. The dip is the lowest clear local minimum from 390 to 750 nm, and its place is only rough.", "These are the figures of the magnetic order that is given, and can change much with that order. The plasma energy and colour can be far off if the moments are false.", "The lowest plasmon is taken as the first energy at which ε₁ rises through zero with an ε₂ under 2, or under 5 if that zero is sharp. The strongest peak of energy loss can lie far higher. Over 8 eV ε₁ often grazes zero, so the plasmon can be many eV wide, and another zero could have counted. Its energy hasn't been tested against measurement.", "The remaining notes are on the crystal's structure and ground state.", "r²SCAN can give a metal moments that are too large, or that the real one lacks, and can choose the wrong order."], "values": {"unscreened_plasma_energy_of_free_electrons_eV": 4.91, "lowest_plasmon_eV": 8.32, "interband_onset_eV": null, "reflectance_percent": {"450 nm": 58, "550 nm": 55, "633 nm": 67, "650 nm": 70}, "permittivity_at_633_nm": {"ε1": -11, "ε2": 12}, "dip_in_reflectance": {"wavelength_nm": 520, "reflectance_percent": 51}, "interband_ε2": {"0.5 eV": 126, "0.75 eV": 63, "1 eV": 40, "1.25 eV": 26, "1.5 eV": 20, "2 eV": 12, "3 eV": 10, "5 eV": 7.6}, "plasmonic_quality_−ε1/ε2_at_633_nm": 0.86, "colour_CIELAB": {"L*": 80, "a*": 9, "b*": 0, "C*": 9}, "sunlight_absorbed_by_an_opaque_piece_percent": 29, "daylight_through_a_10_nm_film_percent": 32, "absorption_of_a_small_sphere_in_water_um2_per_um3": {"400 to 700 nm": 19, "700 to 1350 nm": 3.4}, "mean_interband_ε2_from_800_to_2500_nm": 47}, "structure": {"cell": {"a": 3.892}, "sites": [["Cr", "1a", 0, 0, 0], ["Pd", "3c", 0, 0.5, 0.5]], "relaxed_in": "r²SCAN", "starting_structure": "a calculated one from the Materials Project"}, "ground_state": {"method": "r²SCAN", "program": "dft", "energy_above_hull_meV_per_atom": 0, "magnetic_order": "antiferromagnetic"}, "notes_on_the_results": {"notes": ["With the transitions between bands, the lowest plasmon lies at 8.32 eV, where the mean ε₁ rises through zero and ε₂, with the free electrons' part, is 1.7.", "Up to 8 eV, the mean ε₂ of the transitions between bands has local peaks of 16 at 2.6 eV and 10 at 4.4 eV. It is already over 1 at 0.3 eV, the lowest energy that is looked at, so no onset is given. A clear window, in which it stays under 1 just above the plasmon, is looked for only where the plasmon lies under 5 eV.", "The absorption of a small sphere of it in water has no strong, clear peak between 0.5 and 5 eV, but rises to 71 μm² per μm³ by 5 eV. The sphere's plasmon needs ε₁ near −3.5 and a small ε₂."]}, "run_times": {"this_property": ["r²SCAN single point with independent-particle optics (8 atoms, 9×9×9 k-mesh, 77 empty bands, spin-polarised): 14 min on 4 vCPUs (AMD EPYC)."]}}